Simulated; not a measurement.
{"formula": "Sr9Sn3O2", "space_group": "P-3m1", "property": "orbital make-up of the electronic states", "method": {"name": "r²SCAN, with Löwdin's projections of the states", "program": "our DFT code", "known_error": "In our tests on 61 crystals, our DFT code and VASP agreed within 0.05 eV on a centre and 1 point on a share nine times in ten, but another choice of orbitals often changes a share by 10 to 60% of itself, and typically moves a centre by 0.1 eV, or by 0.3 for an early metal's d and 0.7 for a metal's p."}, "notes": ["Our DFT code projects the states on free atoms' orbitals, made orthogonal by Löwdin's method, and our own script averages over energy, so counts and shares are approximate.", "A shell's centre is the mean energy of the middle 80% of its filled states, over all its element's atoms, and its marks are the means around their 10% and 90% points. Its count includes its share of the bonds, so a formally empty shell has one too.", "What a shell has below the lowest energy that is counted, as in the 2s bands of N, O and F, is left out, so its count can be short.", "Energies are from the valence-band top, and states are counted down to −12 eV, or −17 for Sn 5s. A shell may have gaps between its marks, so its centre is a mean and needn't be a level. Weight in a distant band can pull a mark far out, and the centre too.", "The shares of the highest filled and the lowest empty state are means over any states that are degenerate with them. Those within 0.3 eV can differ, since a flatter band nearby can outweigh that state.", "The rest of the states lies in shells that aren't named, such as most elements' outer s, or in no orbital, as between the atoms. Most metals' empty p shells aren't projected on, so their neighbours' counts and shares take in part of that weight.", "The empty d shell of Sr is projected on for the shares, and not for the counts.", "The d shell of Sr is wide enough to take in part of the neighbours' states, so its weight in the filled states can be too high.", "These states are calculated without spin–orbit coupling, which would split Sn 5p, and could mix or swap the make-up of the band edges.", "The remaining notes are on the crystal's structure and ground state.", "The ground state's two gaps alone don't show whether spin–orbit coupling has inverted the bands."], "caution": "The crystal's structure or ground state is in some doubt; see the notes after the results.", "structure": {"cell": {"a": 7.385, "c": 9.053}, "sites": [["Sr", "3e", 0.5, 0, 0], ["Sr", "6i", 0.1709, 0.8291, 0.327], ["Sn", "1a", 0, 0, 0], ["Sn", "2d", "1/3", "2/3", 0.6682], ["O", "2d", "1/3", "2/3", 0.1629]], "relaxed_in": "r²SCAN", "starting_structure": "a calculated one from the Alexandria database"}, "values": {"filled_shells": {"Sn 5s": {"electrons_per_atom": 1.7, "centre_eV": -6.74, "lower_mark_eV": -7.0, "upper_mark_eV": -5.7}, "Sn 5p": {"electrons_per_atom": 4.5, "centre_eV": -1.37, "lower_mark_eV": -2.2, "upper_mark_eV": -0.7}, "O 2p": {"electrons_per_atom": 5.4, "centre_eV": -4.59, "lower_mark_eV": -4.9, "upper_mark_eV": -4.3}}, "shares_within_0.3_eV_of_the_valence_band_top_percent": {"Sr 4d": 61, "Sn 5p": 8, "O 2p": 3, "the rest": 28}, "shares_within_0.3_eV_of_the_conduction_band_bottom_percent": {"Sr 4d": 82, "Sn 5p": 11, "the rest": 7}, "shares_of_the_highest_filled_state_percent": {"Sr 4d": 70, "Sn 5p": 5, "O 2p": 3, "the rest": 22}, "shares_of_the_lowest_empty_state_percent": {"Sr 4d": 91, "the rest": 9}}, "ground_state": {"method": "r²SCAN", "program": "our DFT code", "energy_above_hull_meV_per_atom": 49, "magnetic_order": "none"}, "notes_on_the_results": {"notes": ["The remaining notes are on the crystal's structure and ground state.", "In r²SCAN, a gap as narrow as this crystal's is often half the real one, or less."]}, "run_times": {"this_property": ["Our DFT code, r²SCAN single point with density of states, 2 runs (14 atoms, 100 k-points, 486-point k-mesh for the density of states): 20 s each on 16 vCPUs (AMD EPYC).", "Of these, the runs added for the analysis of the shells (methods run: r²SCAN) used 5.3 vCPU-minutes.", "Of these, the runs added for the analysis of the band edges (methods run: r²SCAN) used 5.3 vCPU-minutes.", "A calculation may also rest on runs that weren't added for it."]}}